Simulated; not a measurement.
{"formula": "NaCaTiTaO6", "space_group": "Pc", "property": "refractive index and optical absorption", "method": {"name": "r²SCAN by independent particles, moved to HSE06's gap, without excitons, local fields, phonons or spin–orbit coupling", "program": "dft", "known_error": "In our tests on 54 crystals with direct gaps over 1.2 eV, it missed the refractive index measured below the gap by 3% on average, while Abbe numbers were about a quarter too high, and absorption near the edge was often only half the measured."}, "notes": ["The onsets share the error of HSE06's gap. In our tests on 35 oxides of early transition metals to which it gave over 4 eV, HSE06's gap was always wider than the measured one, mostly an edge of absorption, by 1.0 eV on average.", "The remaining notes are on the crystal's structure and ground state.", "The gap in r²SCAN is typically 20 to 30% too narrow, by our tests."], "values": {"refractive_index_at_long_wavelengths": 2.15, "electronic_permittivity": 4.6, "refractive_index_at_589_nm": 2.22, "refractive_index_at_589_nm_by_polarisation": {"at 3° from a": 2.2, "nearly perpendicular to the ab plane": 2.22, "along b": 2.23}, "birefringence_at_long_wavelengths": 0.023, "birefringence_at_589_nm": 0.027, "abbe_number": 22, "onset_of_direct_absorption_at_1_per_μm_eV": 4.22, "onset_above_band_gap_eV": 0.14, "onset_of_direct_absorption_at_10_per_μm_eV": 4.52, "direct_absorption_at_589_nm_per_μm": 0, "efficiency_of_an_ideal_solar_cell_0.5_μm_thick_by_direct_absorption_percent": 0.0}, "structure": {"cell": {"a": 5.402, "b": 5.497, "c": 9.395, "beta": 125.01}, "sites": [["Na", "2a", 0, 0.2262, 0], ["Ca", "2a", 0.486, 0.2976, 0.4994], ["Ti", "2a", 0.2407, 0.2459, 0.7516], ["Ta", "2a", 0.7408, 0.2416, 0.2488], ["O", "2a", 0.0045, 0.4649, 0.7866], ["O", "2a", 0.0888, 0.0411, 0.2916], ["O", "2a", 0.4287, 0.4638, 0.2143], ["O", "2a", 0.5036, 0.0471, 0.7085], ["O", "2a", 0.569, 0.2682, 0.9986], ["O", "2a", 0.9222, 0.2327, 0.5016]], "relaxed_in": "r²SCAN", "starting_structure": "a calculated one from the Materials Project"}, "ground_state": {"method": "r²SCAN", "program": "dft", "energy_above_hull_meV_per_atom": 12, "magnetic_order": "none"}, "notes_on_the_results": {"notes": ["Every transition is moved up by 1.10 eV, which makes the least direct gap 4.11 eV, as in HSE06. The band gap in HSE06 is 4.09 eV, and without phonons nothing is absorbed between the two.", "The transition across r²SCAN's least direct gap, at Γ, is weak: its Kane energy 2|p|²/m is 0.02 eV, as a mean over polarisations. That is summed over the 2 transitions within about 0.03 eV of the lowest. The first transition at that point whose mean Kane energy is 1 eV or more lies 0.23 eV higher.", "The polarisations' onsets lie close together: their spread, from where one reaches 1 per μm to where all do, is 0.07 eV.", "Up to 11 eV, the mean ε₂, smoothed by 0.1 eV, has peaks of 6.5 at 5.6 eV, 7.0 at 7.1 eV, 4.8 at 8.3 eV and 3.9 at 10.2 eV."]}, "run_times": {"this_property": ["HSE06 single point with band energies (20 atoms, 54 k-points, bands at 10 k-points): 28 s on 16 vCPUs (AMD EPYC 9R45).", "r²SCAN single point with independent-particle optics (20 atoms, 72 k-points, 36-point k-mesh for the optics, 163 bands, k·p interpolation between the k-points): 2.4 min on 4 vCPUs (Intel Xeon).", "r²SCAN single point with independent-particle optics (20 atoms, 72 k-points, 1 k-point for the optics, 60 empty bands): 71 s on 4 vCPUs (Intel Xeon).", "Together these used 22 vCPU-minutes."]}}